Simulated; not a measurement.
{"formula": "Sr3Cu4Zn4", "space_group": "Immm", "property": "orbital make-up of the electronic states", "method": {"name": "r²SCAN, with Löwdin's projections of the states", "program": "our DFT code", "known_error": "In our tests on 61 crystals, our DFT code and VASP agreed within 0.05 eV on a centre and 1 point on a share nine times in ten, but another choice of orbitals often changes a share by 10 to 60% of itself, and typically moves a centre by 0.1 eV, or by 0.3 for an early metal's d and 0.7 for a metal's p."}, "notes": ["Our DFT code projects the states on free atoms' orbitals, made orthogonal by Löwdin's method, and our own script averages over energy, so counts and shares are approximate.", "A shell's centre is the mean energy of the middle 80% of its filled states, over all its element's atoms, and its marks are the means around their 10% and 90% points. Its count includes its share of the bonds, so a formally empty shell has one too.", "In our tests against measurement (in arXiv:1505.05245 and arXiv:2007.11150), r²SCAN put the d states of Zn and Cd 1.6 to 3.2 eV too high.", "Energies are from the Fermi level, and states are counted down to −12 eV, or −17 for Zn 3d. A shell may have gaps between its marks, so its centre is a mean and needn't be a level. Weight in a distant band can pull a mark far out, and the centre too.", "Densities of states are of both spins, and are converged to about 5%, except beside narrow peaks and in dips. Those at the Fermi level are averaged over about 0.1 eV, so beside a steep edge they take in its tail.", "The empty d shell of Sr is projected on for the shares, and not for the counts.", "The d shell of Sr is wide enough to take in part of the neighbours' states, so its weight at the Fermi level can be too high."], "caution": "Some of these results are doubtful; see the notes after them.", "structure": {"cell": {"a": 4.349, "b": 4.33, "c": 24.922}, "sites": [["Sr", "2a", 0, 0, 0], ["Sr", "4j", 0.5, 0, 0.3503], ["Cu", "4i", 0, 0, 0.4505], ["Cu", "4j", 0.5, 0, 0.2008], ["Zn", "4i", 0, 0, 0.2494], ["Zn", "4j", 0.5, 0, 0.1005]], "relaxed_in": "r²SCAN", "starting_structure": "a calculated one from the Alexandria database"}, "values": {"filled_shells": {"Cu 3d": {"electrons_per_atom": 9.9, "centre_eV": -3.02, "lower_mark_eV": -3.6, "upper_mark_eV": -2.5}, "Zn 3d": {"electrons_per_atom": 10.0, "centre_eV": -7.42, "lower_mark_eV": -7.6, "upper_mark_eV": -7.3}}, "states_at_the_fermi_level_per_eV_per_atom": 0.52, "mean_states_per_eV_per_atom_in_ranges_from_the_fermi_level": {"−1.5 to 0 eV": 0.36, "−0.3 to 0 eV": 0.48, "0 to 0.3 eV": 0.53, "0 to 1.5 eV": 0.58}, "shares_at_the_fermi_level_percent": {"Sr 4d": 35, "Cu 3d": 5, "the rest": 59}, "states_at_the_fermi_level_per_eV_per_atom_of_its_element": {"Sr 4d": 0.67, "Cu 3d": 0.067, "Zn 3d": 0.006}}, "ground_state": {"method": "r²SCAN", "program": "our DFT code", "energy_above_hull_meV_per_atom": 44, "magnetic_order": "none"}, "notes_on_the_results": {"notes": ["Within 1.5 eV of the Fermi level the density of states, per eV and atom and averaged over about 0.1 eV, is highest (0.64) at +0.55 eV. Within 1.5 eV of the Fermi level it is lowest (0.28) at −1.25 eV.", "The rest of the states lies in shells that aren't named, such as most elements' outer s, or in no orbital, as between the atoms. At the Fermi level it is so large that the named shells are a poor description. Most metals' empty p shells aren't projected on, so their neighbours' counts and shares take in part of that weight."]}, "run_times": {"this_property": ["Our DFT code, r²SCAN single point with density of states, 2 runs (11 atoms, 8×8×8 k-mesh, 16×16×16 k-mesh for the density of states): 67 to 75 s each on 16 vCPUs (AMD EPYC).", "Of these, the runs added for the analysis of the shells (methods run: r²SCAN) used 18 vCPU-minutes.", "Of these, the runs added for the analysis of the Fermi level (methods run: r²SCAN) used 20 vCPU-minutes.", "A calculation may also rest on runs that weren't added for it."]}}